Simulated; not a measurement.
{"formula": "Na4ScNp3N8", "space_group": "C2/m", "property": "orbital make-up of the electronic states", "method": {"name": "r²SCAN, with Löwdin's projections of the states", "program": "our DFT code", "known_error": "In our tests on 61 crystals, our DFT code and VASP agreed within 0.05 eV on a centre and 1 point on a share nine times in ten, but another choice of orbitals often changes a share by 10 to 60% of itself, and typically moves a centre by 0.1 eV, or by 0.3 for an early metal's d and 0.7 for a metal's p."}, "notes": ["Our DFT code projects the states on free atoms' orbitals, made orthogonal by Löwdin's method, and our own script averages over energy, so counts and shares are approximate.", "A shell's centre is the mean energy of the middle 80% of its filled states, over all its element's atoms, and its marks are the means around their 10% and 90% points. Its count includes its share of the bonds, so a formally empty shell has one too.", "What a shell has below the lowest energy that is counted, as in the 2s bands of N, O and F, is left out, so its count can be short.", "Energies are from the Fermi level, and states are counted down to −12 eV. A shell may have gaps between its marks, so its centre is a mean and needn't be a level. Weight in a distant band can pull a mark far out, and the centre too.", "In reality the 5f states of Np are much changed by spin–orbit coupling and by correlation, which are left out, so their figures are only a rough guide.", "Densities of states are of both spins, and are converged to about 5%, except beside narrow peaks and in dips. Those at the Fermi level are averaged over about 0.1 eV, so beside a steep edge they take in its tail.", "The rest of the states lies in shells that aren't named, such as most elements' outer s, or in no orbital, as between the atoms. Most metals' empty p shells aren't projected on, so their neighbours' counts and shares take in part of that weight.", "The d shells of Sc and Np are wide enough to take in part of the neighbours' states, so their weight in the filled states and at the Fermi level can be too high.", "The remaining notes are on the crystal's structure and ground state.", "A partly filled 5f shell has several states in r²SCAN, and a calculation can end in one that is up to 0.1 eV per atom above the lowest, with another gap and another ranking of the magnetic orders. In our tests, r²SCAN's volumes for metals with moments on uranium, plutonium or americium ran from 6% too small to 15% too large. An order of the 5f electrons can distort a crystal far more here than it really does: in our tests it strained a cubic one by 3.5%.", "The ground state's moments on neptunium are the spins alone, without the orbital moments that spin–orbit coupling brings. The real moments on neptunium, and their order, may be quite different, and in many such metals they vanish.", "DFT can miss strong correlation in the 5f bands of neptunium, so the real states at the Fermi level may be quite different.", "The ground state's two gaps alone don't show whether spin–orbit coupling has inverted the bands.", "r²SCAN can give a metal moments that are too large, or that the real one lacks, and can choose the wrong order."], "caution": "The crystal's structure or ground state is in some doubt; see the notes after the results.", "values": {"filled_shells": {"Sc 3d": {"electrons_per_atom": 1.3, "centre_eV": -3.03, "lower_mark_eV": -4.5, "upper_mark_eV": -1.9}, "Np 6d": {"electrons_per_atom": 1.8, "centre_eV": -3.9, "lower_mark_eV": -5.0, "upper_mark_eV": -2.3}, "Np 5f": {"electrons_per_atom": 3.7, "centre_eV": -2.03, "lower_mark_eV": -3.6, "upper_mark_eV": -0.8}, "N 2p": {"electrons_per_atom": 3.9, "centre_eV": -3.12, "lower_mark_eV": -4.6, "upper_mark_eV": -1.7}}, "states_at_the_fermi_level_per_eV_per_atom": 0.037, "mean_states_per_eV_per_atom_in_ranges_from_the_fermi_level": {"−1.5 to 0 eV": 0.26, "−0.3 to 0 eV": 0.063, "0 to 0.3 eV": 0.079, "0 to 1.5 eV": 0.79}, "shares_at_the_fermi_level_percent": {"Np 5f": 77, "N 2p": 11, "Np 6d": 7, "Sc 3d": 1, "the rest": 3}, "states_at_the_fermi_level_per_eV_per_atom_of_its_element": {"Sc 3d": 0.006, "Np 6d": 0.014, "Np 5f": 0.15, "N 2p": 0.008}}, "structure": {"cell": {"a": 11.655, "b": 6.89, "c": 6.896, "beta": 125.76}, "sites": [["Na", "2a", 0, 0, 0], ["Na", "2b", 0, 0.5, 0], ["Na", "4e", 0.25, 0.25, 0], ["Sc", "2c", 0, 0, 0.5], ["Np", "2d", 0, 0.5, 0.5], ["Np", "4f", 0.25, 0.25, 0.5], ["N", "4i", 0.2343, 0, 0.6835], ["N", "4i", 0.2835, 0, 0.3082], ["N", "8j", 0.0284, 0.2562, 0.3159]], "relaxed_in": "r²SCAN", "starting_structure": "a calculated one from the Alexandria database"}, "ground_state": {"method": "r²SCAN", "program": "our DFT code", "energy_above_hull_meV_per_atom": 8, "magnetic_order": "ferrimagnetic", "kind_of_order_is_decided_in_this_method": false}, "notes_on_the_results": {"notes": ["Within 1.5 eV of the Fermi level the density of states, per eV and atom and averaged over about 0.1 eV, is highest (1.63) at +0.90 eV. Within 1.5 eV of the Fermi level it is lowest (0.030) at −0.70 eV.", "The remaining notes are on the crystal's structure and ground state.", "The crystal's relaxation began in space group R-3m with 16 atoms in the primitive cell, and didn't keep that symmetry.", "The magnetic order is undecided, since the lowest states are too close to rank with confidence.", "The ground state's bands, in r²SCAN, touch or overlap only slightly, and that functional can close a real gap."]}, "run_times": {"this_property": ["Our DFT code, r²SCAN single point with density of states (16 atoms, 7×7×7 k-mesh, 14×14×14 k-mesh for the density of states, spin-polarised): 5.3 min on 16 vCPUs (Intel Xeon)."]}}